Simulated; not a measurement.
{"formula": "Y8As4S3", "space_group": "C2/m", "property": "relaxed structure and formation energy", "method": {"name": "r²SCAN", "program": "dft", "known_error": "On compounds other than oxides and halides in our tests, it missed measured formation enthalpies by 0.06 eV per atom and volumes by 1.6% on average. Its competing phases and elements may have used any of our builds. Put on one zero, their energies agreed within 0.13 meV per atom in nine of ten, but about one magnetic run in fifty ended in another state."}, "notes": ["A learned potential took the relaxation's first steps, and DFT finished it. No distortion of lower symmetry was looked for, except any that an order of spins or orbitals brings, so the crystal may be unstable against one.", "The hull is built from a list of measured and predicted phases of these elements, in the same method. Most of those were relaxed by a learned potential and then loosely by DFT, which in a few left the potential's cell as it was.", "In our tests the cohesive energies of 22 transition metals missed by 0.4 eV per atom on average, and a compound carries its elements' errors in proportion.", "The states at the Fermi level are averaged over about 0.1 eV.", "A label such as Y1 counts that element's sites, in the structure's order.", "The formation energy is relative to hcp Y (ferromagnetic in r²SCAN, unlike the real metal; the moments lower that metal by about 40 meV per Y atom), black As (not its usual form) and orthorhombic S₈.", "Our list of phases has no other structure of this formula, so none was compared."], "structure": {"cell": {"a": 11.317, "b": 11.335, "c": 7.994, "beta": 134.73}, "sites": [["Y", "4g", 0, 0.2495, 0], ["Y", "4h", 0, 0.2501, 0.5], ["Y", "4i", 0.2462, 0, 0.4946], ["Y", "4i", 0.25, 0, 0.9981], ["As", "2a", 0, 0, 0], ["As", "2d", 0, 0.5, 0.5], ["As", "4e", 0.25, 0.25, 0], ["S", "2c", 0, 0, 0.5], ["S", "4f", 0.25, 0.25, 0.5]], "relaxed_in": "r²SCAN", "before_relaxation": {"source": "a calculated one from the Alexandria database", "space_group": "C2/m", "cell": {"a": 11.347, "b": 11.368, "c": 8.01, "beta": 134.73}, "sites": [["Y", "4g", 0, 0.2495, 0], ["Y", "4h", 0, 0.2498, 0.5], ["Y", "4i", 0.2468, 0, 0.4962], ["Y", "4i", 0.2495, 0, 0.9973], ["As", "2a", 0, 0, 0], ["As", "2d", 0, 0.5, 0.5], ["As", "4e", 0.25, 0.25, 0], ["S", "2c", 0, 0, 0.5], ["S", "4f", 0.25, 0.25, 0.5]]}}, "values": {"formation_energy_eV_per_atom": -1.884, "energy_above_hull_meV_per_atom": 27, "cohesive_energy_eV_per_atom": 5.44, "band_gap_eV": 0.0, "states_at_fermi_level_per_eV_per_atom": 0.45, "unenhanced_sommerfeld_coefficient_mJ_per_K2_per_mol_of_atoms": 1.06, "density_g_per_cm3": 5.05, "volume_Å3_per_atom": 24.29, "magnetic_order": "none", "dimensions_of_bonding": 3, "is_polar": false, "nearest_neighbours_Å": {"Y–As": 2.81, "Y–S": 2.82}, "neighbours": {"Y1": "3 As at 2.83 Å and 2 S at 2.84 Å [YAs₃S₂ square pyramid]", "Y2": "3 S (2 at 2.83 and 1 at 2.84 Å) and 3 As (1 at 2.83 and 2 at 2.84 Å) [YS₃As₃ octahedron]", "Y3": "2 As at 2.81 and 2.84 Å and 3 S (1 at 2.82 and 2 at 2.83 Å) [YAs₂S₃ square pyramid]", "Y4": "1 S at 2.83 Å and 4 As (2 at 2.83, 1 at 2.84 and 1 at 2.85 Å) [YSAs₄ square pyramid]", "As1, As2 and As3": "6 Y at 2.81 to 2.85 Å", "S1 and S2": "6 Y at 2.82 to 2.84 Å"}, "shortest_distances_of_other_pairs_Å": {"Y–Y": 3.99}, "lowest_mixture_of_other_formulas": [{"formula": "Y3As2S", "space_group": "Immm", "share_of_atoms": 0.8, "formation_energy_eV_per_atom": -2.009, "structure_is_from": "Alexandria"}, {"formula": "Y6S5", "space_group": "C2/m", "share_of_atoms": 0.147, "formation_energy_eV_per_atom": -2.068, "structure_is_from": "Alexandria"}, {"formula": "Y", "share_of_atoms": 0.053}], "energy_above_that_mixture_meV_per_atom": 27}, "notes_on_the_results": {"notes": ["Through its 2 to 4 As and 1 to 3 S, each Y shares edges with 8 to 12 Y, and corners with 6 to 9 Y (Y–As/S–Y 90 to 180°).", "The relaxed crystal is itself among the listed phases, one from Alexandria.", "No lower state came from starting with parallel or opposed spins."]}, "run_times": {"relaxation_and_ground_state": ["The learned potential PET-MAD, first guess at the structure, which DFT may not use (15 atoms): 14 s on 4 vCPUs (AMD EPYC).", "r²SCAN single point, 2 runs (15 atoms): 15 s (96 k-points, light settings) and 35 s (3×3×3 k-mesh, spin-polarised) on 4 vCPUs (AMD EPYC).", "r²SCAN single point, 9 runs: from 12 s to 32 s (both of those: 15 atoms, 96 k-points, spin-polarised, light settings) on 16 vCPUs, summing to 2.7 min.", "r²SCAN relaxation (15 atoms, 5×5×5 k-mesh, 5 steps): 10 s on 16 vCPUs (AMD EPYC).", "r²SCAN single point with band energies (15 atoms, 5×5×5 k-mesh, bands at 185 k-points): 19 s on 16 vCPUs (AMD EPYC).", "Together these used 55 vCPU-minutes."]}}